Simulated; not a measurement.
{"formula": "Al(OH)3", "space_group": "P2_1/c", "property": "electric field gradients and quadrupole couplings", "method": {"name": "r²SCAN+rVV10", "program": "dft", "known_error": "In our tests on 74 crystals, 83 quadrupole couplings of various elements lay typically 10% from the measured ones, and within 25% four times in five, though small ones can be far off."}, "notes": ["The gradients are for atoms at rest. Vzz is the tensor's principal value of largest size. A coupling is the size of eQVzz/h, for the isotope's tabulated quadrupole moment Q (Stone, IAEA, INDC(NDS)-0833, 2021). A site's number counts its element's sites in the structure's order.", "Our tests had no ²H. Where water or a CH₃, NH₃ or NH₄ group turns, a measured coupling is an average, and can be far smaller.", "The remaining notes are on the crystal's structure and ground state.", "A real form can lie above another if it is made at high pressure or temperature. DFT can also misrank two forms, as r²SCAN puts rutile above anatase, and hcp Co above bcc.", "The gap in r²SCAN+rVV10 is typically 20 to 30% too narrow, by our tests."], "caution": "Some of these results are doubtful; see the notes after them.", "structure": {"cell": {"a": 5.026, "b": 8.605, "c": 10.503, "beta": 118.28}, "sites": [["Al", "4e", 0.0298, 0.1653, 0.5035], ["Al", "4e", 0.4635, 0.6678, 0.4966], ["O", "4e", 0.1627, 0.6929, 0.8826], ["O", "4e", 0.2453, 0.1765, 0.3954], ["O", "4e", 0.2436, 0.5097, 0.1131], ["O", "4e", 0.2535, 0.6721, 0.6087], ["O", "4e", 0.2603, 0.0114, 0.8877], ["O", "4e", 0.3389, 0.1913, 0.1178], ["H", "4e", 0.0263, 0.7319, 0.7862], ["H", "4e", 0.0593, 0.0395, 0.8708], ["H", "4e", 0.2579, 0.5057, 0.2091], ["H", "4e", 0.2935, 0.0957, 0.1509], ["H", "4e", 0.3333, 0.0802, 0.3849], ["H", "4e", 0.386, 0.7044, 0.7084]], "relaxed_in": "r²SCAN+rVV10", "starting_structure": "a measured one from the Crystallography Open Database"}, "values": {"sites": {"Al1": {"Vzz_1e21_V_per_m2": 0.38, "asymmetry": 0.95, "Vzz_axis": "at 89° to its shortest bond (to O)", "isotope": "27Al", "quadrupole_coupling_size_MHz": 1.33, "highest_NQR_line_MHz": 0.356}, "Al2": {"Vzz_1e21_V_per_m2": -0.83, "asymmetry": 0.38, "Vzz_axis": "towards a neighbouring O", "isotope": "27Al", "quadrupole_coupling_size_MHz": 2.93, "highest_NQR_line_MHz": 0.856}, "O1": {"Vzz_1e21_V_per_m2": 11.4, "asymmetry": 0.38, "isotope": "17O", "quadrupole_coupling_size_MHz": 7.07, "highest_NQR_line_MHz": 2.06}, "O2": {"Vzz_1e21_V_per_m2": 11.5, "asymmetry": 0.38, "isotope": "17O", "quadrupole_coupling_size_MHz": 7.12, "highest_NQR_line_MHz": 2.08}, "O3": {"Vzz_1e21_V_per_m2": 10.8, "asymmetry": 0.4, "isotope": "17O", "quadrupole_coupling_size_MHz": 6.67, "highest_NQR_line_MHz": 1.94}, "O4": {"Vzz_1e21_V_per_m2": 10.1, "asymmetry": 0.33, "isotope": "17O", "quadrupole_coupling_size_MHz": 6.28, "highest_NQR_line_MHz": 1.85}, "O5": {"Vzz_1e21_V_per_m2": 11.8, "asymmetry": 0.34, "isotope": "17O", "quadrupole_coupling_size_MHz": 7.27, "highest_NQR_line_MHz": 2.14}, "O6": {"Vzz_1e21_V_per_m2": 12.7, "asymmetry": 0.31, "isotope": "17O", "quadrupole_coupling_size_MHz": 7.85, "highest_NQR_line_MHz": 2.31}, "H1": {"Vzz_1e21_V_per_m2": 3.68, "asymmetry": 0.04, "isotope": "2H", "quadrupole_coupling_size_MHz": 0.254, "highest_NQR_line_MHz": 0.193}, "H2": {"Vzz_1e21_V_per_m2": 3.96, "asymmetry": 0.05, "isotope": "2H", "quadrupole_coupling_size_MHz": 0.274, "highest_NQR_line_MHz": 0.209}, "H3": {"Vzz_1e21_V_per_m2": 3.61, "asymmetry": 0.04, "isotope": "2H", "quadrupole_coupling_size_MHz": 0.249, "highest_NQR_line_MHz": 0.189}, "H4": {"Vzz_1e21_V_per_m2": 4.38, "asymmetry": 0.04, "isotope": "2H", "quadrupole_coupling_size_MHz": 0.303, "highest_NQR_line_MHz": 0.231}, "H5": {"Vzz_1e21_V_per_m2": 4.02, "asymmetry": 0.01, "isotope": "2H", "quadrupole_coupling_size_MHz": 0.278, "highest_NQR_line_MHz": 0.209}, "H6": {"Vzz_1e21_V_per_m2": 3.59, "asymmetry": 0.04, "isotope": "2H", "quadrupole_coupling_size_MHz": 0.248, "highest_NQR_line_MHz": 0.189}}}, "ground_state": {"method": "r²SCAN+rVV10", "program": "dft", "energy_above_hull_meV_per_atom": 12, "magnetic_order": "none"}, "notes_on_the_results": {"notes": ["By Löwdin's projections, Al1's p orbital along the axis of Vzz holds 0.40 electrons, and the two across it 0.40 each on average; Al2's p orbital along the axis of Vzz holds 0.40 electrons, and the two across it 0.40 each on average. These counts move charge from anions to cations, so they compare only between sites with like neighbours, and to about 0.03 electron. In our tests an imbalance of under 0.2 electron followed the gradient poorly.", "Where the asymmetry is near 1, Vzz's sign and axis say little.", "The remaining notes are on the crystal's structure and ground state.", "The crystal lies 12 meV per atom above another structure of this formula, one from the Materials Project in space group P2_12_12_1."]}, "run_times": {"this_property": ["r²SCAN+rVV10 single point with electric field gradients (56 atoms, 90 k-points): 16 s on 16 vCPUs (AMD EPYC).", "r²SCAN+rVV10 single point (56 atoms, 90 k-points): 16 s on 16 vCPUs (AMD EPYC).", "Together these used 8.5 vCPU-minutes."]}}